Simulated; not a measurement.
{"formula": "TlAg2(CO3)2", "space_group": "P-1", "property": "relaxed structure and formation energy", "method": {"name": "r²SCAN", "program": "our DFT code", "known_error": "On oxides and halides in our tests, it missed measured formation enthalpies by 0.07 eV per atom and volumes by 1% on average. Its competing phases and elements may have used any of our builds. Put on one zero, their energies agreed within 0.13 meV per atom in nine of ten, but about one magnetic run in fifty ended in another state."}, "notes": ["DFT took every step of the relaxation. No distortion of lower symmetry was looked for, except any that an order of spins or orbitals brings, so the crystal may be unstable against one.", "The values with spin–orbit coupling rest on a further run, with no atom moved and the spins started along c. All the others leave it out. In our tests on six compounds, our DFT code and VASP differed by 0.01 eV per atom on average in the coupling's effect on the formation energy.", "The hull is built from a list of measured and predicted phases of these elements, in the same method. Most of those were relaxed by a learned potential and then loosely by DFT, which in a few left the potential's cell as it was.", "In our tests the cohesive energies of 22 transition metals missed by 0.4 eV per atom on average, and a compound carries its elements' errors in proportion.", "Without spin–orbit coupling, which lowers free atoms of Tl, Pb, Bi and Po, the cohesive energy is too high.", "A label such as O1 counts that element's sites, in the structure's order.", "Our list of phases has no other structure of this formula, so none was compared.", "Its gap is called direct or indirect in the zone of the magnetic cell, which is twice as large as the crystal's primitive cell and folds its bands.", "r²SCAN can choose the wrong magnetic order, or give one to a crystal that really has none."], "caution": "Some of these results are doubtful; see the notes after them.", "values": {"formation_energy_eV_per_atom": -0.945, "energy_above_hull_meV_per_atom": 72, "cohesive_energy_eV_per_atom": 4.59, "band_gap_eV": 0.33, "gap_is_direct": false, "least_direct_gap_eV": 0.37, "density_g_per_cm3": 5.48, "volume_Å3_per_atom": 14.88, "magnetic_order": "antiferromagnetic", "kind_of_order_is_decided_in_this_method": false, "net_moment_μB_per_formula_unit": 0.0, "formation_energy_with_spin_orbit_eV_per_atom": -0.928, "band_gap_with_spin_orbit_eV": 0.33, "dimensions_of_bonding": 3, "is_polar": false, "nearest_neighbours_Å": {"C–O": 1.27, "Ag–O": 2.14, "Tl–O": 2.78}, "neighbours": {"Tl": "6 O (2 at 2.78, 2 at 2.92 and 2 at 3.16 Å) and 2 Ag at 3.25 Å [4 more O at 3.72 to 3.83 Å]", "Ag": "5 O at 2.14 to 2.55 Å and 1 Tl at 3.25 Å", "C": "3 O (2 at 1.27 and 1 at 1.30 Å)", "O1": "1 C at 1.27 Å, 1 Ag at 2.14 Å (C–O–Ag 133°) and 1 Tl at 2.78 Å", "O2": "1 C at 1.30 Å, 2 Ag at 2.22 and 2.32 Å and 1 Tl at 2.92 Å", "O3": "1 C at 1.27 Å, 2 Ag at 2.54 and 2.55 Å and 1 Tl at 3.16 Å"}, "shortest_distances_of_other_pairs_Å": {"Ag–C": 2.77, "Tl–C": 3.37, "Ag–Ag": 3.65}, "lowest_mixture_of_other_formulas": [{"formula": "Ag2CO3", "space_group": "P2_1/m", "share_of_atoms": 0.545, "formation_energy_eV_per_atom": -0.85, "structure_is_from": "the Materials Project"}, {"formula": "TlCO3", "space_group": "R-3", "share_of_atoms": 0.455, "formation_energy_eV_per_atom": -1.217, "structure_is_by_analogy": true}], "energy_above_that_mixture_meV_per_atom": 72, "lower_form_from_a_second_start": {"space_group": "P-1", "cell": {"a": 5.53, "b": 5.325, "c": 6.842, "alpha": 114.28, "beta": 110.47, "gamma": 100.58}, "sites": [["Tl", "1a", 0, 0, 0], ["Ag", "2i", 0.4036, 0.8069, 0.5495], ["C", "2i", 0.2469, 0.3385, 0.7204], ["O", "2i", 0.1026, 0.475, 0.7866], ["O", "2i", 0.3911, 0.4287, 0.6278], ["O", "2i", 0.2565, 0.1097, 0.7402]]}}, "structure": {"cell": {"a": 5.645, "b": 5.81, "c": 6.16, "alpha": 118.91, "beta": 101.68, "gamma": 100.48}, "sites": [["Tl", "1a", 0, 0, 0], ["Ag", "2i", 0.287, 0.6655, 0.411], ["C", "2i", 0.2624, 0.2795, 0.7012], ["O", "2i", 0.0618, 0.2988, 0.763], ["O", "2i", 0.3228, 0.3658, 0.5535], ["O", "2i", 0.4106, 0.1741, 0.7799]], "relaxed_in": "r²SCAN", "before_relaxation": {"source": "a calculated one from the Alexandria database", "space_group": "P-1", "cell": {"a": 5.738, "b": 6.014, "c": 6.236, "alpha": 115.42, "beta": 100.61, "gamma": 100.49}, "sites": [["Tl", "1a", 0, 0, 0], ["Ag", "2i", 0.2983, 0.6827, 0.4348], ["C", "2i", 0.2475, 0.2653, 0.6806], ["O", "2i", 0.0494, 0.2904, 0.745], ["O", "2i", 0.3096, 0.3435, 0.5256], ["O", "2i", 0.3918, 0.1625, 0.7655]]}}, "notes_on_the_results": {"notes": ["A second start reached a lower form with another magnetic state, so the kind of order isn't decided.", "Through its 6 O, Tl shares edges with 2 C, and corners with 10 Ag and 2 C. Through its 5 O, Ag shares edges with 2 Ag and 1 C, and corners with 5 Tl and 3 C. Through its 3 O, C shares edges with 1 Tl and 1 Ag, and corners with 1 Tl and 3 Ag.", "Started from a learned potential's guess instead, DFT relaxes the crystal into another form, with space group P-1 and 14.45 Å³ per atom, which is 31 meV per atom lower, and which the energy above the hull doesn't count. That form has no moments.", "Neighbours in that form: Tl has 6 O (2 at 2.80, 2 at 2.84 and 2 at 3.31 Å) and 2 Ag at 3.24 Å [4 more O at 3.46 Å]. Ag has 4 O at 2.11 to 2.55 Å, 1 Ag at 2.58 Å and 1 Tl at 3.24 Å [AgO₄, with angles of 75 to 170°]. C has 3 O (1 at 1.25, 1 at 1.29 and 1 at 1.32 Å). O1 has 1 C at 1.25 Å, 1 Ag at 2.55 Å and 1 Tl at 2.84 Å. O2 has 1 C at 1.32 Å, 2 Ag at 2.14 and 2.28 Å and 1 Tl at 3.31 Å. O3 has 1 C at 1.29 Å, 1 Ag at 2.11 Å (C–O–Ag 122°) and 1 Tl at 2.80 Å. The shortest Tl–C distance is 3.54 Å.", "The other values and the later notes are of the crystal, and not of that form.", "The formation energy is relative to hcp Tl, fcc Ag, graphite and O₂ molecules.", "Spin–orbit coupling changes the gap by at most a third, and on average narrows the direct gaps by under a third of the least one, so the bands are taken not to be inverted by it.", "In r²SCAN, a gap as narrow as this crystal's is often half the real one, or less."]}, "run_times": {"relaxation_and_ground_state": ["The learned potential PET-MAD, first guess at the structure, which DFT may not use (11 atoms): 17 s on 4 vCPUs (AMD EPYC).", "Our DFT code, r²SCAN single point, 8 runs (11 atoms): from 13 s (120 k-points, light settings) to 38 s (72 k-points, spin-polarised) on 4 vCPUs (Intel Xeon), summing to 2.6 min.", "Our DFT code, r²SCAN single point, 30 runs: from 5 s (22 atoms, 60 k-points, spin-polarised, light settings) to 61 s (22 atoms, 288 k-points, spin-polarised) on 16 vCPUs, summing to 7.7 min.", "Our DFT code, r²SCAN relaxation, 6 runs: from 4 s (11 atoms, 252 k-points, 2 steps) to 40 s (11 atoms, 270 k-points, 12 steps) on 16 vCPUs, summing to 2.0 min.", "Our DFT code, r²SCAN single point with band energies, 4 runs (22 atoms, spin-polarised): from 17 s (48 k-points, bands at 13 k-points) to 68 s (288 k-points, bands at 90 k-points) on 16 vCPUs, summing to 3.1 min.", "Our DFT code, r²SCAN+SOC single point with band energies, 2 runs (22 atoms, 48 k-points): 55 s (bands at 13 k-points) and 56 s (with a search for the band edges over many further k-points) on 16 vCPUs (Intel Xeon).", "Together these used 4.1 vCPU-hours."]}}